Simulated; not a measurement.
{"formula": "LaCu7Zn5", "space_group": "Imm2", "property": "Bader charges", "method": {"name": "r²SCAN, with Bader's analysis of the density", "program": "our DFT code", "known_error": "In our tests on over 100 crystals, our DFT code's and VASP's mean charges of an element differed by 0.01 e in the median, and by about 0.3 e at most, in perchlorates, where our DFT code's match a calculation with all the electrons."}, "notes": ["Sites are numbered by element in the order of the structure's list, and are given only where an element's atoms differ by 0.05 e or more.", "A Bader charge is not an oxidation state: in a salt it's usually smaller, and in an alloy it also counts how the atoms share the space.", "Our own script averages the atoms' charges, and gives any maximum of the density on a bond between two like atoms of a non-metal or metalloid to those atoms.", "Electrons between the atoms, as in an electride, count as an atom's unless the density has a maximum there."], "structure": {"cell": {"a": 4.833, "b": 8.809, "c": 8.752}, "sites": [["La", "2a", 0, 0, 0], ["Cu", "2a", 0, 0, 0.3561], ["Cu", "2a", 0, 0, 0.6375], ["Cu", "2b", 0, 0.5, 0.7314], ["Cu", "4d", 0, 0.2613, 0.4937], ["Cu", "4d", 0, 0.3587, 0.992], ["Zn", "2b", 0, 0.5, 0.2561], ["Zn", "8e", 0.2487, 0.2528, 0.744]], "relaxed_in": "r²SCAN", "starting_structure": "a calculated one from the Alexandria database"}, "values": {"mean_charges_e": {"La": 1.49, "Cu": -0.18, "Zn": -0.05}, "charges_of_unlike_sites_e": {"Cu1": -0.08, "Cu2": -0.14, "Cu3": -0.27, "Cu4": -0.27, "Cu5": -0.11}, "mean_basin_volumes_Å3": {"La": 20.9, "Cu": 13.9, "Zn": 13.6}}, "ground_state": {"method": "r²SCAN", "program": "our DFT code", "energy_above_hull_meV_per_atom": 69, "magnetic_order": "none"}, "run_times": {"this_property": ["Our DFT code, r²SCAN single point with Bader charges (13 atoms, 500 k-points): 30 s on 16 vCPUs (AMD EPYC)."]}}